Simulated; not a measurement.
{"formula": "PbTeO3", "space_group": "P4_1", "property": "phonon spectrum", "method": {"name": "harmonic phonons by finite displacements in r²SCAN", "program": "The DFT code for the forces and phonopy 4.13 for the dynamical matrices, with our own scripts for the force constants, their interpolation and the sums", "known_error": "In our tests of r²SCAN on insulators without moments, the highest optical frequency at Γ, without any longitudinal shift, was typically 1.3% from the measured one (91 crystals) and the entropy at 298 K 1.2% (62), with nine in ten within about 6 and 4%, but one soft polar mode was 30% too low. Those tests had phonopy's usual interpolation, and not this one, which hasn't been tested against measurement. It's least sure for the softest sound waves, which it can make too stiff or too soft, and so for the displacements, above all in layers, chains or molecules."}, "notes": ["The force constants are from frozen waves at 6 distinct wavevectors, on a superlattice that is at least 10 Å across.", "The LO–TO splitting is from Born charges and ε∞ found by perturbation theory with r²SCAN.", "The optical frequencies at Γ are without the shift of the longitudinal modes.", "The sums over the modes are given whether or not the crystal survives to each temperature, and leave out anharmonicity and thermal expansion.", "An instability between the calculated wavevectors could be missed, as could a weak one to a uniform strain.", "The Debye temperature is that of a Debye spectrum with the same mean frequency, and can lie far from the usual one, which rests on the sound waves.", "The vibrations are calculated without spin–orbit coupling, which can shift them with such heavy atoms.", "The remaining notes are on the crystal's structure and ground state.", "The gap in r²SCAN is typically 20 to 30% too narrow, by our tests.", "With spin–orbit coupling a gap in r²SCAN is usually too narrow, so it needn't be nearer the real one than the gap without."], "structure": {"cell": {"a": 5.363, "c": 11.998}, "sites": [["Pb", "4a", 0.2442, 0.2441, 0], ["Te", "4a", 0.2497, 0.2562, 0.4913], ["O", "4a", 0.018, 0.6143, 0.3387], ["O", "4a", 0.0634, 0.8801, 0.9521], ["O", "4a", 0.1215, 0.4773, 0.5976]], "relaxed_in": "r²SCAN", "starting_structure": "a calculated one from the Materials Project"}, "values": {"has_imaginary_modes": false, "highest_frequency_cm-1": 761, "optical_frequencies_at_gamma_cm-1": [38, 38, 42, 47, 59, 59, 62, 62, 70, 72, 78, 91, 96, 96, 106, 108, 108, 115, 123, 123, 125, 139, 149, 155, 155, 177, 177, 182, 183, 226, 235, 235, 242, 284, 294, 316, 316, 326, 327, 327, 357, 368, 369, 383, 383, 625, 635, 643, 643, 645, 650, 660, 660, 728, 733, 746, 746], "highest_longitudinal_frequency_at_gamma_cm-1": 761, "frequencies_at_zone_boundary_cm-1": {"Z": [24, 24, 25, 25, 40, 40, 52, 52, 57, 57, 67, 67, 87, 87, 90, 90, 101, 101, 113, 113, 119, 119, 135, 135, 145, 145, 152, 152, 180, 180, 181, 181, 238, 238, 239, 239, 299, 299, 310, 310, 324, 324, 353, 353, 375, 375, 388, 388, 639, 639, 646, 646, 650, 650, 664, 664, 736, 736, 757, 757], "M": [27, 35, 46, 46, 50, 53, 53, 57, 60, 67, 67, 72, 79, 88, 88, 88, 99, 99, 102, 110, 122, 128, 129, 129, 147, 147, 147, 170, 179, 179, 183, 201, 221, 221, 222, 229, 295, 306, 319, 319, 321, 327, 327, 356, 365, 368, 368, 373, 631, 631, 633, 637, 670, 676, 676, 690, 728, 735, 739, 739], "A": [37, 37, 41, 41, 52, 52, 54, 54, 62, 62, 72, 72, 79, 79, 90, 90, 99, 99, 108, 108, 125, 125, 133, 133, 137, 137, 161, 161, 182, 182, 194, 194, 218, 218, 225, 225, 308, 308, 312, 312, 322, 322, 344, 344, 365, 365, 372, 372, 632, 632, 634, 634, 671, 671, 684, 684, 734, 734, 737, 737], "X": [37, 41, 46, 48, 52, 52, 60, 64, 65, 70, 76, 80, 86, 87, 90, 97, 105, 106, 110, 112, 119, 119, 132, 132, 139, 145, 160, 168, 175, 187, 214, 217, 226, 228, 233, 253, 292, 303, 307, 308, 310, 322, 339, 345, 361, 368, 376, 381, 626, 632, 635, 639, 651, 663, 688, 711, 737, 739, 744, 757], "R": [41, 41, 45, 45, 51, 51, 62, 62, 68, 68, 78, 78, 89, 89, 93, 93, 101, 101, 112, 112, 124, 124, 128, 128, 141, 141, 166, 166, 178, 178, 215, 215, 227, 227, 243, 243, 297, 297, 309, 309, 316, 316, 344, 344, 365, 365, 378, 378, 629, 629, 636, 636, 656, 656, 698, 698, 740, 740, 751, 751]}, "dispersion_cm-1": {"(ζ, 0, 0)": {"ζ = 0": [0, 0, 0, 38, 38, 42, 47, 59, 59, 62, 70, 72, 73, 78, 91, 96, 96, 106, 108, 115, 120, 123, 125, 136, 139, 149, 155, 169, 177, 182, 183, 184, 226, 235, 240, 242, 284, 294, 316, 318, 326, 327, 344, 357, 368, 369, 383, 389, 625, 635, 643, 645, 650, 657, 660, 729, 732, 733, 746, 753], "ζ = 1/4*": [26, 31, 38, 41, 45, 53, 55, 57, 62, 68, 72, 74, 81, 86, 89, 97, 101, 105, 106, 116, 117, 126, 131, 133, 136, 147, 161, 169, 178, 182, 190, 207, 225, 230, 234, 250, 288, 297, 311, 316, 321, 325, 341, 353, 361, 371, 376, 385, 628, 631, 638, 643, 647, 661, 678, 718, 733, 739, 746, 754], "ζ = 1/2": [37, 41, 46, 48, 52, 52, 60, 64, 65, 70, 76, 80, 86, 87, 90, 97, 105, 106, 110, 112, 119, 119, 132, 132, 139, 145, 160, 168, 175, 187, 214, 217, 226, 228, 233, 253, 292, 303, 307, 308, 310, 322, 339, 345, 361, 368, 376, 381, 626, 632, 635, 639, 651, 663, 688, 711, 737, 739, 744, 757]}, "(ζ, ζ, 0)": {"ζ = 0": [0, 0, 0, 38, 38, 42, 47, 59, 59, 62, 70, 72, 73, 78, 91, 96, 96, 106, 108, 115, 120, 123, 125, 136, 139, 149, 155, 169, 177, 182, 183, 184, 226, 235, 240, 242, 284, 294, 316, 318, 326, 327, 344, 357, 368, 369, 383, 389, 625, 635, 643, 645, 650, 657, 660, 729, 732, 733, 746, 753], "ζ = 1/4*": [28, 34, 42, 45, 49, 56, 58, 59, 62, 69, 70, 75, 81, 86, 91, 94, 102, 105, 113, 115, 119, 121, 129, 129, 135, 149, 158, 165, 174, 180, 198, 215, 224, 228, 234, 240, 292, 300, 304, 315, 322, 325, 338, 354, 361, 369, 374, 381, 628, 633, 639, 640, 648, 671, 675, 712, 733, 739, 744, 748], "ζ = 1/2": [27, 35, 46, 46, 50, 53, 53, 57, 60, 67, 67, 72, 79, 88, 88, 88, 99, 99, 102, 110, 122, 128, 129, 129, 147, 147, 147, 170, 179, 179, 183, 201, 221, 221, 222, 229, 295, 306, 319, 319, 321, 327, 327, 356, 365, 368, 368, 373, 631, 631, 633, 637, 670, 676, 676, 690, 728, 735, 739, 739]}, "(0, 0, ζ)": {"ζ = 0": [0, 0, 0, 38, 38, 42, 53, 59, 59, 62, 62, 70, 78, 86, 92, 96, 96, 108, 108, 115, 123, 123, 123, 138, 139, 149, 155, 155, 177, 177, 183, 183, 235, 235, 241, 242, 294, 303, 316, 316, 326, 327, 327, 368, 369, 383, 383, 390, 635, 643, 643, 645, 647, 660, 660, 665, 733, 746, 746, 761], "ζ = 1/4*": [12, 13, 20, 33, 35, 46, 51, 54, 57, 61, 64, 69, 81, 87, 92, 93, 94, 108, 109, 114, 118, 122, 130, 138, 140, 150, 151, 155, 177, 179, 182, 182, 236, 237, 241, 241, 295, 305, 308, 317, 321, 326, 340, 363, 372, 379, 386, 389, 637, 641, 645, 646, 647, 656, 663, 665, 734, 741, 752, 760], "ζ = 1/2": [24, 24, 25, 25, 40, 40, 52, 52, 57, 57, 67, 67, 87, 87, 90, 90, 101, 101, 113, 113, 119, 119, 135, 135, 145, 145, 152, 152, 180, 180, 181, 181, 238, 238, 239, 239, 299, 299, 310, 310, 324, 324, 353, 353, 375, 375, 388, 388, 639, 639, 646, 646, 650, 650, 664, 664, 736, 736, 757, 757]}}, "density_of_states": {"bin_width_cm-1": 40, "percent_of_modes": [4, 16, 14, 11, 7, 8, 1, 8, 6, 7, 0, 0, 0, 0, 0, 6, 5, 3, 7]}, "mean_frequency_cm-1": 275, "mean_frequency_by_element_cm-1": {"Pb": 76, "Te": 180, "O": 372}, "debye_temperature_of_the_mean_frequency_K": 527, "widest_gap_cm-1": 235, "branch_groups": [{"branches": 36, "range_cm-1": [0, 253], "kinetic_energy_percent": {"O": 40, "Pb": 33, "Te": 28}}, {"branches": 12, "range_cm-1": [284, 390], "kinetic_energy_percent": {"O": 91}}, {"branches": 12, "range_cm-1": [625, 761], "kinetic_energy_percent": {"O": 90}}], "zero_point_energy_meV_per_atom": 51.1, "vibrational_free_energy_meV_per_atom": {"50 K": 50, "100 K": 46, "200 K": 28, "298 K": 1, "600 K": -119, "1000 K": -335}, "vibrational_entropy_J_per_K_mol_atoms": {"50 K": 4.7, "100 K": 11.6, "200 K": 22.2, "298 K": 29.9, "600 K": 45.5, "1000 K": 57.8}, "isochoric_heat_capacity_J_per_K_mol_atoms": {"50 K": 7.2, "100 K": 12.6, "200 K": 18.0, "298 K": 20.7, "600 K": 23.6, "1000 K": 24.4}, "isochoric_specific_heat_at_298_K_J_per_g_K": 0.27, "mean_on_site_force_constant_N_per_m": {"Pb": 104, "Te": 483, "O": 177}, "rms_displacement_along_one_axis_at_298_K_Å": {"Pb": 0.111, "Te": 0.093, "O": 0.127}, "rms_displacement_along_one_axis_at_0_K_Å": {"Pb": 0.037, "Te": 0.036, "O": 0.067}, "rms_displacement_by_axis_at_298_K_Å": {"Pb": {"c": 0.112, "perpendicular to c": 0.111}, "Te": {"c": 0.094, "perpendicular to c": 0.092}, "O": {"c": 0.125, "perpendicular to c": 0.128}}}, "ground_state": {"method": "r²SCAN", "program": "dft", "energy_above_hull_meV_per_atom": 0, "magnetic_order": "none"}, "notes_on_the_results": {"notes": ["For the interpolation, each force constant, apart from the dipoles' part, which is summed by Ewald's method, is shared among its pair's periodic images, with weights that fall as the seventh power of their distance, and the shares are then adjusted to meet Born and Huang's conditions of rotational invariance and zero stress. That leaves the modes at the superlattice's own wavevectors as they were calculated.", "The zone's boundary is listed only where a wave doubles the cell. The softest mode there has 54% of its kinetic energy on Pb, 32% on Te and 14% on O, and moves the atoms mostly perpendicular to c. O moves furthest.", "The dispersion's lines are in the reciprocal axes of the conventional cell, and run from Γ up to the wave that doubles the primitive cell. A point with * is interpolated, which is least sure for the lowest branches, and can make a real mode imaginary, or an imaginary one real. At ζ = 0 the longitudinal modes have their shift for that direction."]}, "run_times": {"this_property": ["r²SCAN single point (20 atoms, 64 k-points): 24 s on 4 vCPUs (AMD EPYC).", "r²SCAN single point, 135 runs: from 8 s (20 atoms, 64 k-points) to 34 s (40 atoms, 32 k-points) on 16 vCPUs (AMD EPYC), summing to 51 min.", "r²SCAN DFPT permittivity and Born charges with their ground state (20 atoms, 36 k-points, further k-points of its own for the field's response): 1.7 min on 4 vCPUs (Intel Xeon Platinum 8259CL).", "phonopy, phonon spectrum and thermal properties from given force constants (20 atoms): 4 s on 4 vCPUs (AMD EPYC).", "phonopy, phonon spectrum and thermal properties from given force constants (20 atoms): 24 s on 1 vCPU (Intel Xeon).", "phonopy, phonon density of states from given force constants (20 atoms): 5 s on 1 vCPU (Intel Xeon).", "phonopy, phonon dispersion from given force constants (20 atoms): 1 s on 1 vCPU (Intel Xeon).", "Together these used 14 vCPU-hours."]}}